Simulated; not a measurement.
{"material": "Re(0001) on ZrO₂-ended BaZrO₃(001) (cubic perovskite structure)", "family": "metal films on oxides and halides", "design": {"metal": "Re(0001)", "substrate": "BaZrO3(001):ZrO2"}, "interface": "Re(0001) on ZrO₂-ended BaZrO₃(001) (cubic perovskite structure)", "metal_structure": "hcp", "model": "A clean film on a clean face, at 0 K. It is strained to a common cell with at least six of its atoms to a layer, and never to a smaller one or a multiple of that, even where the two lattices match, so it usually meets the face at many different sites. The work of adhesion is the work to part them, or twice the metal's surface energy if that is less. The contact angle follows from it by the Young–Dupré equation.", "method": "r²SCAN+rVV10 with PAW at 450 eV, in the DFT code. The learned potential PET-MAD searched for the face's reconstruction and the film's placing, and DFT relaxed the lowest that it found, with the ceramic's lower half held and the film's outer layers rigid. There is no dipole correction. Each material's crystal and surface energy, and an insulator's band edges, were calculated once beforehand, and aren't among this design's timed runs.", "check_against_measurements": {"summary": "The work of adhesion was compared with published wetting, mostly read at second hand (Harding 1970, Ogino 1973, Li 1992, Gladkikh 2015, and others). Nearly all is of liquid drops, whose works were divided by 0.78, the median ratio of the liquids' measured tensions to the calculated surface energies. On 46 pairs, changes were 0.73 J/m² off, against 0.84 for predicting none, but changes of substrate alone were no better than predicting none, and Fe, Co and Ni on silica came out about 1 J/m² too low. So the least change is supported only for a change of metal. A single contact angle, fitted to all pairs, does better, at 0.60. Pairs that reacted in the laboratory were left out, though some are allowed here, such as Ti on MgO. The angle was not scored, and the height and the barrier are unchecked. Three pairs that were found later, on Y₂O₃ and BaTiO₃, were missed by 0.4 to 0.6 J/m², and leave those figures nearly as they are. Only 16 of the listed crystals were compared, so the rest are unchecked, as are films of Sb, Bi and compounds.", "properties": {"work of adhesion": {"bar": "missed, with an error in a change of 0.73 J/m² where at most 0.45 was allowed, and 73% of signs right where 80% were needed", "least_change_taken_as_resolved": "0.8 J/m²"}}, "failed": {"a work of adhesion's change between two substrates": "an error in a change of 0.68 J/m², against a bar of 0.45 and 0.60 for predicting no change"}}, "work_of_adhesion_J_per_m2": 1.44, "work_to_part_J_per_m2": 1.44, "work_to_part_before_sides_relax_J_per_m2": 2.35, "work_to_part_by_PET_MAD_J_per_m2": 1.22, "given_back_as_sides_relax_J_per_m2": {"film": 0.43, "ceramic": 0.48}, "contact_angle_degrees": 123, "metal_surface_energy_J_per_m2": 3.21, "ceramic_surface_energy_mean_of_both_faces_J_per_m2": 1.36, "first_layer_above_highest_ceramic_atom_angstrom": 2.27, "first_layer_to_nearest_ceramic_atom": {"Re–Ba": {"least_angstrom": 4.49, "mean_angstrom": 4.87, "film_atoms": 16, "film_atoms_near_the_least": 10, "near_means_within_angstrom": 0.35}, "Re–O": {"least_angstrom": 2.09, "mean_angstrom": 2.72, "film_atoms": 16, "film_atoms_near_the_least": 8, "near_means_within_angstrom": 0.35}, "Re–Zr": {"least_angstrom": 2.72, "mean_angstrom": 3.07, "film_atoms": 16, "film_atoms_near_the_least": 9, "near_means_within_angstrom": 0.35}}, "in_the_top_angstrom_of_a_cell_of_the_bare_face": "2 O and 1 Zr", "area_angstrom2": 105.5, "film_principal_strains": [0.0503, -0.0432], "angle_as_laid_between_film_shortest_in_plane_bond_and_face_shortest_repeat_degrees": 5.7, "k_mesh": [3, 2, 1], "electron_barrier_with_HSE06_edges_eV": 1.54, "ceramic_HSE06_gap_on_its_mesh_eV": 4.71, "barrier_range_over_the_middle_atoms_eV": 0.7, "barrier_definition": "The bulk's HSE06 conduction edge, lined up on the electrostatic potential at the slab's middle atoms, less the slab's r²SCAN+rVV10 Fermi level. The range is the span of those atoms' line-ups. That span is between single sites of a thin, relaxed slab, and isn't the mean's error. In 173 test designs the innermost atoms alone moved the mean by at most about 0.25 eV.", "bulk_HSE06_and_r2SCAN_edges_seconds_on_16_CPUs": 10, "structure_relaxed_by_PET_MAD": {"cell_angstrom": [[4.193, 8.387, 0.0], [-8.387, 8.387, 0.0], [0.0, 0.0, 26.452]], "elements": ["Ba", "Ba", "Ba", "Ba", "Ba", "Ba", "O", "O", "O", "O", "O", "O", "Zr", "Zr", "Zr", "Zr", "Zr", "Zr", "O", "O", "O", "O", "O", "O", "O", "O", "O", "O", "O", "O", "Ba", "Ba", "Ba", "Ba", "Ba", "Ba", "O", "O", "O", "O", "O", "O", "Zr", "Zr", "Zr", "Zr", "Zr", "Zr", "O", "O", "O", "O", "O", "O", "O", "O", "O", "O", "O", "O", "Re", "Re", "Re", "Re", "Re", "Re", "Re", "Re", "Re", "Re", "Re", "Re", "Re", "Re", "Re", "Re", "Re", "Re", "Re", "Re", "Re", "Re", "Re", "Re", "Re", "Re", "Re", "Re", "Re", "Re", "Re", "Re", "Re", "Re", "Re", "Re", "Re", "Re", "Re", "Re", "Re", "Re", "Re", "Re", "Re", "Re", "Re", "Re", "Re", "Re", "Re", "Re", "Re", "Re", "Re", "Re", "Re", "Re", "Re", "Re", "Re", "Re", "Re", "Re"], "positions_angstrom": [[-0.001, 12.576, 5.616], [-4.195, 8.383, 5.616], [-4.195, 12.576, 5.616], [-4.195, 16.77, 5.616], [-0.001, 4.19, 5.616], [-0.001, 8.383, 5.616], [-2.095, 6.294, 5.5], [-2.095, 10.487, 5.5], [-6.288, 6.294, 5.5], [-6.288, 10.487, 5.5], [2.098, 6.294, 5.5], [-2.095, 2.1, 5.5], [-2.097, 6.29, 7.541], [-2.097, 10.483, 7.541], [-6.29, 6.29, 7.541], [-6.29, 10.483, 7.541], [2.097, 6.29, 7.541], [-2.097, 2.097, 7.541], [-4.193, 6.29, 7.541], [-4.193, 10.483, 7.541], [-4.193, 14.676, 7.541], [-0.0, 2.097, 7.541], [-0.0, 6.29, 7.541], [0.0, 10.483, 7.541], [-2.097, 4.193, 7.541], [-2.097, 8.387, 7.541], [-2.097, 12.58, 7.541], [-6.29, 8.387, 7.541], [2.097, 4.193, 7.541], [2.097, 8.387, 7.541], [-4.246, 4.248, 9.646], [-4.198, 8.39, 9.662], [-4.209, 12.584, 9.766], [0.003, -0.016, 9.72], [-0.004, 4.17, 9.684], [0.061, 8.414, 9.656], [-2.273, 6.122, 9.67], [-2.277, 10.632, 9.681], [-6.284, 6.22, 9.806], [-6.297, 10.491, 9.724], [2.314, 6.338, 9.783], [-1.932, 2.073, 9.704], [-1.981, 6.36, 11.692], [-2.02, 10.417, 11.716], [-6.256, 6.213, 11.902], [-6.32, 10.409, 11.79], [1.965, 6.241, 11.874], [-2.172, 2.18, 11.749], [-4.063, 6.012, 12.0], [-4.187, 10.672, 11.924], [-4.249, 14.333, 12.038], [-0.107, 1.823, 11.916], [0.034, 6.325, 11.223], [0.005, 10.607, 11.288], [-1.637, 4.229, 11.952], [-2.134, 8.388, 11.315], [-1.939, 12.528, 11.97], [-6.24, 8.339, 11.713], [1.814, 4.092, 11.894], [1.748, 8.434, 12.018], [0.09, 19.227, 14.076], [-2.009, 15.06, 14.598], [-4.302, 13.614, 14.207], [-2.176, 17.571, 14.365], [-4.634, 16.128, 14.513], [-2.982, 22.916, 14.586], [-2.416, 20.486, 14.092], [-4.599, 18.704, 14.068], [-7.143, 17.091, 14.059], [-5.338, 21.299, 14.056], [-7.588, 19.728, 14.334], [-5.577, 26.491, 14.42], [-5.436, 23.907, 14.406], [-7.912, 22.453, 14.136], [-1.737, 12.374, 14.117], [0.421, 16.657, 14.442], [-3.294, 12.254, 16.267], [-1.196, 16.482, 16.593], [-3.634, 14.86, 16.58], [-1.44, 19.124, 16.304], [-3.806, 17.581, 16.51], [-6.214, 15.962, 16.549], [-1.667, 21.678, 16.482], [-4.074, 20.165, 16.179], [-6.391, 18.533, 16.296], [-4.468, 22.697, 16.6], [-6.729, 21.158, 16.361], [-9.078, 19.594, 16.48], [-4.566, 25.35, 16.511], [-7.044, 23.751, 16.495], [-0.9, 13.782, 16.476], [1.126, 18.068, 16.504], [0.151, 19.248, 18.727], [-1.946, 15.054, 18.727], [-4.305, 13.482, 18.727], [-2.208, 17.675, 18.727], [-4.567, 16.103, 18.727], [-2.732, 22.917, 18.727], [-2.47, 20.296, 18.727], [-4.829, 18.723, 18.727], [-7.188, 17.151, 18.727], [-5.091, 21.344, 18.727], [-7.45, 19.772, 18.727], [-5.615, 26.586, 18.727], [-5.353, 23.965, 18.727], [-7.712, 22.392, 18.727], [-1.684, 12.433, 18.727], [0.413, 16.627, 18.727], [-3.344, 12.259, 20.952], [-1.247, 16.452, 20.952], [-3.606, 14.88, 20.952], [-1.509, 19.073, 20.952], [-3.868, 17.5, 20.952], [-6.227, 15.928, 20.952], [-1.771, 21.694, 20.952], [-4.13, 20.121, 20.952], [-6.489, 18.549, 20.952], [-4.392, 22.742, 20.952], [-6.751, 21.169, 20.952], [-9.11, 19.597, 20.952], [-4.654, 25.363, 20.952], [-7.013, 23.79, 20.952], [-0.985, 13.831, 20.952], [1.112, 18.024, 20.952]]}, "structure_relaxed_by_DFT": {"cell_angstrom": [[4.193, 8.387, 0.0], [-8.387, 8.387, 0.0], [0.0, 0.0, 26.452]], "elements": ["Ba", "Ba", "Ba", "Ba", "Ba", "Ba", "O", "O", "O", "O", "O", "O", "Zr", "Zr", "Zr", "Zr", "Zr", "Zr", "O", "O", "O", "O", "O", "O", "O", "O", "O", "O", "O", "O", "Ba", "Ba", "Ba", "Ba", "Ba", "Ba", "O", "O", "O", "O", "O", "O", "Zr", "Zr", "Zr", "Zr", "Zr", "Zr", "O", "O", "O", "O", "O", "O", "O", "O", "O", "O", "O", "O", "Re", "Re", "Re", "Re", "Re", "Re", "Re", "Re", "Re", "Re", "Re", "Re", "Re", "Re", "Re", "Re", "Re", "Re", "Re", "Re", "Re", "Re", "Re", "Re", "Re", "Re", "Re", "Re", "Re", "Re", "Re", "Re", "Re", "Re", "Re", "Re", "Re", "Re", "Re", "Re", "Re", "Re", "Re", "Re", "Re", "Re", "Re", "Re", "Re", "Re", "Re", "Re", "Re", "Re", "Re", "Re", "Re", "Re", "Re", "Re", "Re", "Re", "Re", "Re"], "positions_angstrom": [[-0.001, 12.576, 5.616], [-4.195, 8.383, 5.616], [-4.195, 12.576, 5.616], [-4.195, 16.77, 5.616], [-0.001, 4.19, 5.616], [-0.001, 8.383, 5.616], [-2.095, 6.294, 5.5], [-2.095, 10.487, 5.5], [-6.288, 6.294, 5.5], [-6.288, 10.487, 5.5], [2.098, 6.294, 5.5], [-2.095, 2.1, 5.5], [-2.097, 6.29, 7.541], [-2.097, 10.483, 7.541], [-6.29, 6.29, 7.541], [-6.29, 10.483, 7.541], [2.097, 6.29, 7.541], [-2.097, 2.097, 7.541], [-4.193, 6.29, 7.541], [-4.193, 10.483, 7.541], [-4.193, 14.676, 7.541], [0.0, 2.097, 7.541], [0.0, 6.29, 7.541], [0.0, 10.483, 7.541], [-2.097, 4.193, 7.541], [-2.097, 8.387, 7.541], [-2.097, 12.58, 7.541], [-6.29, 8.387, 7.541], [2.097, 4.193, 7.541], [2.097, 8.387, 7.541], [-4.246, 4.254, 9.653], [-4.191, 8.394, 9.687], [-4.202, 12.57, 9.768], [-0.013, -0.011, 9.748], [-0.002, 4.163, 9.664], [0.08, 8.435, 9.652], [-2.3, 6.116, 9.649], [-2.285, 10.644, 9.672], [-6.275, 6.222, 9.793], [-6.288, 10.496, 9.721], [2.323, 6.339, 9.75], [-1.915, 2.043, 9.69], [-1.967, 6.347, 11.653], [-2.014, 10.425, 11.701], [-6.261, 6.224, 11.852], [-6.335, 10.433, 11.774], [1.981, 6.232, 11.801], [-2.153, 2.213, 11.73], [-4.068, 6.042, 11.954], [-4.181, 10.663, 11.9], [-4.251, 14.396, 11.967], [-0.094, 1.838, 11.906], [0.039, 6.324, 11.158], [0.017, 10.612, 11.277], [-1.674, 4.232, 11.889], [-2.101, 8.387, 11.318], [-1.971, 12.534, 11.954], [-6.25, 8.352, 11.77], [1.817, 4.108, 11.884], [1.82, 8.418, 11.987], [0.086, 19.222, 14.053], [-1.996, 15.063, 14.529], [-4.327, 13.604, 14.217], [-2.193, 17.578, 14.331], [-4.632, 16.102, 14.402], [-3.025, 22.943, 14.488], [-2.444, 20.468, 14.149], [-4.637, 18.746, 14.112], [-7.126, 17.094, 13.98], [-5.316, 21.301, 14.1], [-7.578, 19.726, 14.339], [-5.544, 26.512, 14.389], [-5.438, 23.954, 14.35], [-7.897, 22.442, 14.118], [-1.768, 12.407, 14.118], [0.41, 16.662, 14.382], [-3.314, 12.262, 16.255], [-1.194, 16.499, 16.506], [-3.616, 14.873, 16.51], [-1.476, 19.128, 16.282], [-3.821, 17.554, 16.401], [-6.207, 15.98, 16.428], [-1.709, 21.708, 16.41], [-4.091, 20.146, 16.309], [-6.421, 18.549, 16.291], [-4.458, 22.711, 16.48], [-6.722, 21.182, 16.34], [-9.1, 19.617, 16.412], [-4.575, 25.353, 16.451], [-7.027, 23.776, 16.412], [-0.923, 13.801, 16.402], [1.129, 18.072, 16.404], [0.093, 19.256, 18.668], [-2.004, 15.063, 18.668], [-4.363, 13.49, 18.668], [-2.266, 17.684, 18.668], [-4.625, 16.111, 18.668], [-2.79, 22.925, 18.668], [-2.528, 20.304, 18.668], [-4.887, 18.732, 18.668], [-7.246, 17.16, 18.668], [-5.149, 21.353, 18.668], [-7.508, 19.78, 18.668], [-5.673, 26.594, 18.668], [-5.411, 23.974, 18.668], [-7.77, 22.401, 18.668], [-1.742, 12.442, 18.668], [0.355, 16.635, 18.668], [-3.402, 12.267, 20.893], [-1.305, 16.461, 20.893], [-3.664, 14.888, 20.893], [-1.567, 19.082, 20.893], [-3.926, 17.509, 20.893], [-6.285, 15.936, 20.893], [-1.829, 21.702, 20.893], [-4.188, 20.13, 20.893], [-6.547, 18.557, 20.893], [-4.45, 22.751, 20.893], [-6.809, 21.178, 20.893], [-9.168, 19.606, 20.893], [-4.712, 25.371, 20.893], [-7.071, 23.799, 20.893], [-1.043, 13.84, 20.893], [1.054, 18.033, 20.893]]}, "notes_on_the_results": {"warnings": ["The ceramic's top, from which the height is taken, is at its highest O, and 0.27 Å above the bare face's. Of the atoms in its outer 1 Å, 8 of 12 O have risen by 0.17 to 0.28 Å, 2 of 6 Zr have risen by 0.12 to 0.17 Å and 3 of 12 O have sunk by 0.40 to 0.54 Å. The rest have kept their heights within 0.1 Å."]}, "run_times": ["search of a film's placings with PET-MAD (124 atoms): 111 s on 16 vCPUs (AMD EPYC).", "r²SCAN+rVV10 relaxation of a slab, 5 runs (60 to 124 atoms): 34 to 1,307 s each on 16 vCPUs (AMD EPYC, Intel Xeon).", "r²SCAN+rVV10 levels of a slab (124 atoms): 271 s on 16 vCPUs (Intel Xeon)."]}